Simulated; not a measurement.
{"formula": "SrAg2O2", "space_group": "I4_1/amd", "property": "Seebeck coefficient against doping and temperature", "of": {"carriers": "electrons"}, "method": {"name": "Boltzmann equation at a constant relaxation time, on r²SCAN's bands with spin–orbit coupling", "program": "The DFT code and BoltzTraP2 26.3.1", "known_error": "In our only tests with gaps over 1 eV in r²SCAN, on three oxides and TiCoSb, whose gaps reach 2.2 eV, it fell short of all 14 measured coefficients, typically by a third."}, "notes": ["BoltzTraP2 interpolated the bands from 264 k-points that symmetry leaves distinct, and misses further points near the edges by about 1 meV.", "Each mass is that of one parabolic band with as many electrons and the same conductivity or Seebeck coefficient.", "The values without an axis are for grains of all orientations side by side.", "While one sign of carrier conducts, the coefficient depends on how the relaxation time changes with energy, and not on its length. The second set of values has scattering in proportion to the density of states, which in doped crystals missed measurements by more, nearly always falling short, and sometimes had the wrong sign.", "The highest power factor is sought among the dopings of 10¹⁷ to 10²¹ per cm³ that give the coefficient the carriers' own sign, and leave the Fermi level within 0.5 eV of the gap.", "Doping only moves the Fermi level in the static crystal's bands, which is crude at 10²¹ per cm³. Phonon drag and polarons are left out, and whether the crystal can be so doped or so heated isn't calculated.", "The remaining notes are on the crystal's structure and ground state.", "r²SCAN puts Cu's and Ag's filled d levels too high, so such a compound's gap is typically 0.8 to 1.5 eV too narrow, and can close."], "caution": "Some of these results are doubtful; see the notes after them.", "values": {"net_doping_per_cm3": [1e+18, 1e+19, 1e+20, 1e+21], "seebeck_coefficient_microvolt_per_K": {"300 K": [-518, -321, -136, -27], "600 K": [-596, -398, -204, -54], "900 K": [-641, -442, -247, -81]}, "seebeck_coefficient_with_scattering_by_density_of_states_microvolt_per_K": {"300 K": [-484, -289, -114, -16], "600 K": [-566, -368, -178, -33], "900 K": [-610, -412, -217, -49]}, "seebeck_coefficient_by_axis_microvolt_per_K": {"a": {"300 K": [-536, -339, -152, -34], "600 K": [-618, -420, -225, -68], "900 K": [-666, -467, -271, -103]}, "c": {"300 K": [-512, -315, -129, -21], "600 K": [-586, -388, -194, -42], "900 K": [-627, -429, -233, -62]}}, "conductivity_over_relaxation_time_1e18_per_ohm_m_s": {"300 K": [0.033, 0.33, 3.4, 32], "600 K": [0.033, 0.33, 3.3, 32], "900 K": [0.033, 0.33, 3.3, 31]}, "conductivity_over_relaxation_time_by_axis_1e18_per_ohm_m_s": {"a": {"300 K": [0.014, 0.14, 1.5, 22], "600 K": [0.016, 0.16, 1.7, 22], "900 K": [0.018, 0.18, 1.8, 22]}, "c": {"300 K": [0.073, 0.72, 7.0, 53], "600 K": [0.068, 0.68, 6.6, 51], "900 K": [0.064, 0.64, 6.2, 49]}}, "undoped_seebeck_coefficient_microvolt_per_K": {"900 K": -701}, "undoped_seebeck_coefficient_with_scattering_by_density_of_states_microvolt_per_K": {"900 K": -973}, "undoped_seebeck_coefficient_by_axis_microvolt_per_K": {"a": {"900 K": -370}, "c": {"900 K": -954}}, "undoped_conductivity_over_relaxation_time_1e18_per_ohm_m_s": {"900 K": 0.00017}, "undoped_conductivity_over_relaxation_time_by_axis_1e18_per_ohm_m_s": {"a": {"900 K": 0.00011}, "c": {"900 K": 0.00029}}, "undoped_carriers_of_each_sign_per_cm3": {"900 K": 4300000000000000.0}, "fermi_level_above_the_conduction_band_bottom_eV": {"300 K": [-0.09, -0.03, 0.05, 0.33], "600 K": [-0.24, -0.11, 0.02, 0.33], "900 K": [-0.4, -0.22, -0.02, 0.32]}, "conductivity_mass_in_electron_masses": {"300 K": [0.85, 0.85, 0.84, 0.88], "600 K": [0.84, 0.84, 0.84, 0.89], "900 K": [0.85, 0.85, 0.85, 0.91]}, "seebeck_mass_in_electron_masses": {"300 K": [1.2, 1.2, 1.1, 0.88], "600 K": [1.1, 1.1, 1.1, 0.91], "900 K": [1.0, 1.0, 1.0, 0.94]}, "highest_power_factor_over_relaxation_time_1e10_W_per_m_K2_s": {"300 K": 6.2, "600 K": 15, "900 K": 25}, "doping_at_that_power_factor_per_cm3": {"300 K": 9e+19, "600 K": 2e+20, "900 K": 3e+20}, "seebeck_coefficient_at_that_power_factor_microvolt_per_K": {"300 K": -144, "600 K": -150, "900 K": -152}, "gap_of_these_bands_eV": 1.77}, "structure": {"origin_choice": 2, "cell": {"a": 5.613, "c": 10.589}, "sites": [["Ag", "8c", 0, 0, 0], ["Sr", "4b", 0, 0.25, 0.375], ["O", "8e", 0, 0.25, 0.1464]], "relaxed_in": "r²SCAN", "starting_structure": "a calculated one, made by putting other elements into a structure from the Materials Project or the Crystallography Open Database and relaxing it with the learned potential PET-OMat"}, "ground_state": {"method": "r²SCAN", "program": "dft", "energy_above_hull_meV_per_atom": 49, "magnetic_order": "none"}, "notes_on_the_results": {"notes": ["The bands have a gap of 1.77 eV, against a gap of 1.79 eV without spin–orbit coupling.", "Within 0.3 eV of their bottom, the conduction bands have minima at Γ (one valley).", "The undoped values hang on the gap, and the coefficient above all on the assumption that electrons and holes have the same relaxation time. At 900 K they hold only for a perfect crystal, since a real one's defects can outnumber so few carriers. At 900 K the coefficient can be tens of μV/K off, since the sums count no state over 18 kT from the Fermi level. At 300 and 600 K the gap is too wide for the sums to give them.", "The remaining notes are on the crystal's structure and ground state.", "The crystal's relaxation began in space group C2/c with 10 atoms in the primitive cell, and ended within 0.03 Å of the higher symmetry of space group I4_1/amd."]}, "run_times": {"this_property": ["r²SCAN+SOC single point with band energies, 3 runs (10 atoms, 60 k-points): from 28 s (bands at 72 k-points) to 38 s (bands at 136 k-points) on 16 vCPUs (Intel Xeon), summing to 1.7 min.", "BoltzTraP2, band interpolation and Boltzmann transport (10 atoms, 7 bands, 264 irreducible k-points): 5 s on 4 vCPUs (Intel Xeon).", "BoltzTraP2, band interpolation and search for valleys (10 atoms, 7 bands, 264 irreducible k-points): 3 s on 4 vCPUs (Intel Xeon).", "Together these used 28 vCPU-minutes."]}}